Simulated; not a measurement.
{"formula": "EuRh2As2", "space_group": "I4/mmm", "property": "altermagnetism and spin splitting", "method": {"name": "r²SCAN", "program": "dft", "known_error": "Its classing of a given order agreed with a second analysis for all 137 antiferromagnets in our tests, so it is as sure as the calculated order and structure."}, "notes": ["The remaining notes are on the crystal's structure and ground state.", "r²SCAN puts Eu's filled 4f levels too high, which narrows the gap of a compound of divalent Eu or closes it, and its volume can be 5% too small.", "r²SCAN can choose the wrong magnetic order in a metal."], "values": {"is_altermagnet": false, "largest_spin_moment_within_a_sphere_μB": 6.87}, "structure": {"cell": {"a": 4.006, "c": 11.918}, "sites": [["Eu", "2a", 0, 0, 0], ["Rh", "4d", 0, 0.5, 0.25], ["As", "4e", 0, 0, 0.3678]], "relaxed_in": "r²SCAN", "starting_structure": "a calculated one from the Materials Project"}, "ground_state": {"method": "r²SCAN", "program": "dft", "energy_above_hull_meV_per_atom": 0, "magnetic_order": "antiferromagnetic"}, "notes_on_the_results": {"notes": ["In the calculated order, spins are parallel out to 5.67 Å, and opposed in all of the Eu–Eu pairs at 6.60 Å and in none at 8.01 Å. The real crystal's pattern can be another.", "It isn't an altermagnet, since a translation takes one spin's atoms to the other's, which makes the two spins' bands the same at every k-point. None of the orders that were searched is one."]}}